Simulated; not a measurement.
{"formula": "FeP4O11", "space_group": "P2_1/c", "property": "band gap", "method": {"name": "HSE06, without phonons or spin–orbit coupling", "program": "dft", "known_error": "In our tests on 44 magnetic insulators of 3d metals, HSE06 missed the measured gap, mostly an edge of absorption, by 0.7 eV on average, and was usually too wide."}, "notes": ["Excitations within a partly filled d shell can absorb light far below this gap.", "Coordinates of k are in the reciprocal axes of the conventional cell.", "The remaining notes are on the crystal's structure and ground state.", "r²SCAN+U can choose the wrong magnetic order, or give one to a crystal that really has none."], "caution": "The crystal's structure or ground state is in some doubt; see the notes after the results.", "values": {"band_gap_eV": 3.95, "gap_type": "direct", "valence_top_at": "Γ", "conduction_bottom_at": "Γ", "least_direct_gap_eV": 3.95, "sizes_of_the_largest_moments_within_atomic_spheres_μB": {"Fe": 3.5}}, "structure": {"cell": {"a": 8.181, "b": 12.36, "c": 11.261, "beta": 130.8}, "sites": [["Fe", "4e", 0.0082, 0.0288, 0.238], ["P", "4e", 0.0034, 0.7147, 0.8989], ["P", "4e", 0.3405, 0.505, 0.6568], ["P", "4e", 0.3497, 0.1507, 0.6], ["P", "4e", 0.3525, 0.6666, 0.2313], ["O", "4e", 0.0016, 0.6067, 0.8428], ["O", "4e", 0.0346, 0.1856, 0.1866], ["O", "4e", 0.1616, 0.2168, 0.5673], ["O", "4e", 0.2061, 0.5362, 0.6953], ["O", "4e", 0.2296, 0.7336, 0.0762], ["O", "4e", 0.2175, 0.6027, 0.2461], ["O", "4e", 0.2599, 0.0127, 0.9971], ["O", "4e", 0.2918, 0.0801, 0.474], ["O", "4e", 0.4627, 0.0936, 0.7613], ["O", "4e", 0.478, 0.1017, 0.2628], ["O", "4e", 0.4872, 0.7435, 0.8638]], "relaxed_in": "r²SCAN+U (U = 2.5 eV on Fe)", "starting_structure": "a calculated one from the Materials Project"}, "ground_state": {"method": "r²SCAN+U", "program": "dft", "energy_above_hull_meV_per_atom": 0, "band_gap_eV": 3.34, "magnetic_order": "antiferromagnetic", "kind_of_order_is_decided_in_this_method": false}, "notes_on_the_results": {"notes": ["The valence bands are as high at the zone-boundary point k = (0, 0.5, 0), to within 0.01 eV.", "The remaining notes are on the crystal's structure and ground state.", "The magnetic order is undecided, since the lowest states are too close to rank with confidence."]}, "run_times": {"this_property": ["HSE06 single point with band energies (64 atoms, 8 k-points, bands at 4 k-points, spin-polarised): 4.8 min on 32 vCPUs (Intel Xeon)."]}}